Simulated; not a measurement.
{"film": "CuAl2", "face": "θ-CuAl₂(001)", "precursor": "[Cu(Me-amd)]2", "co_reactants": ["AlH3(N(CH3)3)"], "abbreviations": {"HMe-amd": "N,N'-dimethylacetamidine, C4H10N2", "Me-amd": "N,N'-dimethylacetamidinate, C4H9N2"}, "about": "A calculated cycle of thermal atomic layer deposition (ALD), in growth on one face of the film itself, so it says nothing of nucleation on another material. Its values are calculated, and use a measurement only where they say so. The precursor and the process may never have been tried, and volatility wasn't calculated. * marks an adsorbed species, (g) a gas and (s) a solid. Formulas show which atoms are joined, and no multiple bonds.", "caveat": "In rev-vdW-DF2's tests of this slab with Cl, CO and an adatom, a finer k-mesh than the energies' moved an energy of adsorption by up to 0.07 eV (5.8%), a wider cell (where the site was the same) by 0.02 eV (1.8%), and more held layers by 0.10 eV (8.0%), where the percentages are of those energies' mean size. The film is taken to be this form of the crystal, though it may grow in another, or be amorphous.", "series": ["Thermal ALD on θ-CuAl₂(001) with AlH3(N(CH3)3), in which the metal's precursor changes", "Thermal ALD on θ-CuAl₂(001) from [Cu(Me-amd)]2, in which the co-reactant changes", "Thermal ALD from [Cu(Me-amd)]2 and AlH3(N(CH3)3), in which the film or its face changes"], "conditions": "[Cu(Me-amd)]2 at 10 Pa for 2 s, then AlH3(N(CH3)3) at 100 Pa for 10 s, each followed by 5 s in vacuum. Single Cu(Me-amd) units are in equilibrium with larger molecules, which are taken to land as such units with no barrier.", "method": {"slab": "The slab was cut from the crystal at rev-vdW-DF2's lattice (a = 6.044, c = 4.870 Å), and is 7.1 Å thick, with its lowest 55% of atoms held and Al outermost. In rev-vdW-DF2 it had the lowest surface energy of 29 endings of 9 low-index faces that aren't polar, each in its smallest cell, at chemical potentials midway between those of the film's equilibria with its two neighbouring solids.", "dft": "Plane-wave PAW DFT in our DFT code. Each adsorbed fragment and each step was calculated alone on a slab about 11 to 14 Å wide. Learned potentials proposed poses and paths, and rev-vdW-DF2 gave the structures and the adsorbates' harmonic vibrations. r²SCAN+rVV10, optB88-vdW and RPBE are single points on those. optB88-vdW is close kin to rev-vdW-DF2, so their agreement shows little. RPBE has no dispersion, and can leave a molecule unbound on those structures, which acts as a false barrier to its landing, so its kinetics means little for bulky precursors.", "network": "The steps were listed by rule: the loss of each ligand, the scissions of small fragments, chosen transfers of H and of ligands, and the ways to volatile products. A step outside that list may be faster. A metal complex or silane that any of our cycles doses is taken only in the pose in which it lands, even where a step makes it on the face. Some have a form that is lower by 0.2 to about 2 eV, so such a step can be far too slow. A larger ligand breaks down only by the one or two routes that a rough search with the learned potential PET-MAD found easiest, and takes H in one order. That choice matters: for one Ru precursor, adding other cycles' carbon fragments cut the growth 7 to 600 times, and the precursor's own deposition thousands of times. The co-reactant by itself runs on all this cycle's steps, which depend on the precursor's ligands, so its own deposit, and whether growth counts as self-limited, can differ greatly between cycles on one face.", "rates": "Harmonic transition-state theory, on the adsorbates' own modes less a saddle's lowest, with those under 50 cm⁻¹ raised to that, and ideal gases with their full entropy. There's no tunnelling, and equivalent paths count once. Diffusion and a molecule's landing in its adsorbed state are assumed to have no barrier. An atom joins or leaves a solid, with no barrier, as a bare adatom. On a flat face a lone one usually lies well above the solid, so the last ligand may leave more easily at a real step or island. A metal atom can also do so with one of the face's O, as at a kink, and in a further run with one halogen. Either can give etching, which may or may not be real. Where DFT's layers of a compound film's own elements, or of Al or Zn, gather into islands, atoms also pass straight between those and the solids, which can speed etching as well as growth, though a step's values are a lone adatom's. Other atoms first have to leave theirs.", "simulation": "Our own mean-field rate equations, with 15 sites a nm² and nothing fitted to measurements, ran from the clean face for up to 100 cycles. Residues can go on building up for thousands, so even a growth that isn't marked as still changing may later fall, or stop. By-products never return, one with a metal, Si or B but no C or H leaves no faster than its vapour pressure in that functional allows (where it isn't also a reactant, and the calculated solids and 100 Pa of O2 can make it up; RPBE's is often many powers of ten above the others', and can give false etching), and the face keeps its structure. In a cycle, residues stay on top and block the face, and a solid that their chemical potentials favour is only noted. The precursor was also run by itself, on the steps that all its cycles on this face share, and once more with its metal's carbides, nitrides, oxides and phosphides free to grow and one atomic layer of the film within reach. Any carbon of its own can also become graphite, with no barrier, in a third such run, and in no other. In those three its own O, and its N except on a nitride, are crowded as its other fragments are. No other solid has a surface of its own, so the model can miss the growth of an oxide that ends a real window. The cycles ended sooner only where they repeated exactly, or were very slow to integrate. Any others are marked as still changing if their deposit varied by over 5% plus 0.005 atoms a nm² in the last 30, unless they swing. A swing's mean can depend on the time steps. The metal and each calculated compound of the film's two elements can grow, with no barrier to nucleation or to mixing, though a bare metal atom reaches a compound only through its pure solid, and one atomic layer of the earlier film can react in each cycle, or in the whole of a reactant's run by itself. Many windows rest on that depth. Bare foreign adatoms that are under 1e-20 a site name no solid, unless the face also holds islands of them, or bare carbon chains.", "crowding": "A fragment's binding weakens as in DFT's layers of it, or of one with the same two or more atoms other than H, and steeply beyond the densest, which a small cell can make too sharp for a large ligand. Any other, and NH3, is raised by the layer's spreading pressure times its van der Waals footprint, and if it's volatile by at most its binding. Any attraction in DFT's layers is left out, unless single atoms gather into islands. A gas with a calculated vapour pressure counts as volatile above 1e-4 Pa, a sharp switch that can itself start or stop the growth. Only this cycle's own layers lend their curves, so another cycle on this face may crowd the same fragment differently. A molecule that may lie on top of the layer takes almost no room, so one that evaporates slowly can pile up past a layer. A metal complex's saddle is raised as its reactants are, and any other by the mean of its two sides. There are no hydrogen bonds between unlike species, so NH3 and H2O are hindered too much. In 5678 of our rev-vdW-DF2 calculations of a fragment or a saddle in a layer of another, made after this rule was chosen, the mean rise was 0.52 eV, and 0.80 eV by this rule, whose mean error was 0.50 eV (77% of the rises' mean size). 40% of those layers were of O, CO, Cl or F, and 75% on pure metals. A full layer can jam, since a step's products need their whole size in it, which can give a false lack of growth. Growth can be very sensitive to those sizes: making one residue 7% smaller cut one cycle's a hundredfold, and giving fragments that differ only in H their own sizes, in place of one, moved some onsets by over 200 K, in several functionals alike. The model also assumes that H crowds only H, that bare metal atoms crowd only each other, that a co-reactant's own O, N, halogen, Si, B, Al or Zn species crowd only each other (but for O beside a halide or oxide precursor), and that all the rest crowd each other. In DFT's layers those groups do crowd each other. The assumption stands in for a real layer's defects and for reactions on top of it, so the groups' amounts can add up to more than a real face holds. One further run has a single group. Where a layer was calculated in two cells, and its lone fragment binds more strongly in the wider one than in the narrower, that gain is left out, as is any smaller repulsion. Once off its Al, the alane's amine is crowded with the precursor's residues, on its own layer's curve, but is raised by at most its binding."}, "checks_against_measurements": ["This model missed our pass mark against published processes (70% of each outcome right, and temperatures within 50 K, better than guessing their median and 75% in order). So did an earlier version, whose cases guided its changes. It ran at its own doses, on flat faces, and is fitted to no case, but wasn't built blind to any. Growth counted, self-limited or not, at any temperature that the paper tried, unless one foreign solid stayed favoured. The figures are rev-vdW-DF2's. Its new cases are too few for a pass. Of 6 processes that grew the metal, it grew it in 3, but all of those are just old cases with one more dose. In 6 that grew an oxide or a nitride, it grew no metal, but nothing else either. For 7 precursors, its temperatures of decomposition were a mean 219 K from the published ones (42% of the absolute temperature; +162 K with its sign), or 120 K (23%; +40 K) if their carbon can become graphite, against 85 K for guessing their median. Many of the published ones are only upper bounds, and one is disputed. On the old cases, which are no test of the changes, it grew the metal in 19 of the 24 that did (RPBE in 4, and rev-vdW-DF2 in 2 if every adsorbate crowds every other), and wrongly in 3 of the 11 that didn't. It was off by 78 K (16%; +58 K) in 18 lowest reported temperatures of growth, against 47 K for guessing, and by 267 K (50%; +255 K) in 8 of decomposition, or 126 K (24%; +37 K) with graphite, against 86 K. Temperatures outside 50 to 650 °C count as those ends, and without graphite 9 of the 15 precursors didn't decompose below 650 °C. Most of the processes that grew the metal burn the ligands of Ru, Rh or Ir, and none confirms the model's growth from a chloride, or of a silicide or an aluminide.", "Against the tabulated enthalpies of 26 whole reactions of 12 precursors (halides, carbonyls and RuO₄), for each molecule of precursor, the mean absolute error was 1.57 eV (47% of the mean size) in rev-vdW-DF2, 1.59 (47%) in r²SCAN+rVV10, 1.94 (57%) in optB88-vdW and 1.76 (52%) in RPBE. Every one was too far uphill in every method, so the methods' spread doesn't show this error. VASP repeated three of them in all but RPBE, and was a further 0.05 to 0.36 eV uphill (2% to 13% of the error). In rev-vdW-DF2, 93 differences between them of over 0.3 eV (5.1 on average) were 15% off, and 95% had the right sign. So rev-vdW-DF2 missed our pass mark (0.5 eV and 15%). For 3 that burn two precursors' ligands, the mean absolute error was 5.53 eV (8.9% of the mean size) in rev-vdW-DF2, 4.46 (7.1%) in r²SCAN+rVV10, 5.67 (9.1%) in optB88-vdW and 4.88 (7.8%) in RPBE. So rev-vdW-DF2 missed our pass mark (the same).", "Against 15 barriers of small molecules on Ru, Rh, Ir and NiAl, derived from measurements (three are those of functionals that match molecular beams, one of them RPBE), the mean absolute error was 0.41 eV (46% of the mean size) in rev-vdW-DF2, 0.50 (55%) in r²SCAN+rVV10, 0.35 (39%) in optB88-vdW and 0.16 (18%) in RPBE. On average rev-vdW-DF2 put the 7 from the gas 0.56 eV (77%) too low, the 5 splittings on the surface 0.29 eV (31%) too low and the 3 recombinations 0.28 eV (22%) too high. In rev-vdW-DF2, 29 differences between them of over 0.2 eV (0.87 on average) were 58% off, and 86% had the right sign. So rev-vdW-DF2 missed our pass mark (0.2 eV and 25%, with differences under 50% off and 85% right in sign). RPBE met it. Trends between faces are barely tested. No measured case had a halogen, a precursor or a large ligand, or was on Mo or a silicide.", "Against 9 binding energies of H, O and small molecules on Ru, Rh and Ir, derived from measurements, the mean absolute error was 0.33 eV (29% of the mean size) in rev-vdW-DF2, 0.49 (43%) in r²SCAN+rVV10, 0.33 (29%) in optB88-vdW and 0.29 (25%) in RPBE. In rev-vdW-DF2, all of them were too strong. RPBE's error is mostly that of NH₃ and two alkanes, which it binds too weakly or not at all. In rev-vdW-DF2, 7 differences between them of over 0.2 eV (0.61 on average) were 25% off, and 100% had the right sign. So rev-vdW-DF2 missed our pass mark (0.2 eV and 25%, with differences under 50% off and 85% right in sign). Trends between faces are barely tested. No measured case had a halogen, a precursor or a large ligand, or was on Mo or a compound."], "this_network": {"fragments": 61, "steps": {"with a saddle": 91, "with no saddle on their lowest proposed path": 1, "with an estimated top": 1}, "layers": 15}, "how_steps_are_given": "Each functional's list is the reaction energy and the barrier (electronic, in eV), and log10 of the rate constant per second at 200, 300 and 400 °C. All are for the bare face, and count from reactants that lie apart, so crowding changes them. A rate is the constant times each reactant's coverage, and a landing's is for one site at its dose's pressure. The bonds and the prefactor are rev-vdW-DF2's, and the prefactor goes with the electronic barrier at 300 °C. The lists of fastest steps rank only scissions, chosen transfers and desorption, and not additions or most other reverse steps, which may be faster.", "cycle": {"simulation": "rev-vdW-DF2's at 50 °C", "outcome": "the cycles deposit an excess of the co-reactant's metal, off the film's composition, with solid AlN favoured; the co-reactant by itself, from the clean face, goes on depositing its own metal", "its last cycle's balance for each Cu atom, to two figures, without traces but with side reactions, which an endless supply of gas can make huge": "30 AlH3(N(CH3)3)(g) + 0.5 [Cu(Me-amd)]2(g) → 0.98 CuAl2(s) + 27 Al(s) + 0.96 AlH2(Me-amd)(g) + 30 N(CH3)3(g) + 45 H2(g)", "route": "One closed route along that cycle's net flows, for one unit of CuAl2. Others run beside it, so its net reaction needn't be the balance.", "net": {"reaction": "3 AlH3(N(CH3)3)(g) + 1/2 [Cu(Me-amd)]2(g) → CuAl2(s) + AlH2(Me-amd)(g) + 3 N(CH3)3(g) + 7/2 H2(g)", "electronic energy, and free energy at 200, 300 and 400 °C with each gas at 1 bar, in eV": {"rev-vdW-DF2": [-1.57, -4.24, -4.75, -5.27], "r²SCAN+rVV10": [-1.64, -4.31, -4.82, -5.34], "optB88-vdW": [-1.11, -3.77, -4.28, -4.8], "RPBE": [-2.11, -4.78, -5.29, -5.81]}, "agreement": "The functionals agree on the sign at 300 °C, where they differ by up to 1.01 eV, or 21% of its mean size.", "by_other_methods": {"about": "Enthalpy at 298 K, partly from measurement. The gases and the solid's free atoms are in each method, in Gaussians, with rev-vdW-DF2's vibrations. The atoms condense by their elements' measured enthalpies of sublimation (CRC Handbook, 2000), and a compound forms from its elements in rev-vdW-DF2. It has no spin–orbit coupling, whose lowering of a heavy atom would put deposition further downhill. No rate or simulation uses it. Against the tabulated enthalpies of 12 reductions of gaseous halides and oxides by H₂, the mean absolute error was 0.46 eV (20% of the mean size) in ωB97M-V, 0.55 (23%) in ωB97M(2) and 0.35 (15%) in CCSD(T). So ωB97M-V missed our pass mark (0.5 eV and 15%). On the 26 reactions by which the slabs' methods were checked, the mean absolute error was 0.72 eV (21% of the mean size) in ωB97M-V, 0.85 (25%) in ωB97M(2) and 0.32 (9.4%) in CCSD(T). On the 3 that burn ligands, the mean absolute error was 1.68 eV (2.7% of the mean size) in ωB97M-V, 1.68 (2.7%) in ωB97M(2) and 0.32 (2.1%) in CCSD(T) (on the 1 that gave a value). No scored case had Rh or Ir.", "enthalpy_at_25_°C_eV": {"CCSD(T)": -0.93, "ωB97M-V": -1.24, "ωB97M(2)": -0.88}}}, "doses": [{"dose": "[Cu(Me-amd)]2", "sum": "Al(s) + 1/2 [Cu(Me-amd)]2(g) + 2 Al* → CuAl2(s) + Al(Me-amd)*", "steps": [{"step": "[Cu(Me-amd)]2(g) → 2 Cu(Me-amd)*", "times": "1/2", "rev-vdW-DF2": [-4.31, 0.0, 3.7, 3.6, 3.6], "r²SCAN+rVV10": [-4.68, 0.0, 3.7, 3.6, 3.6], "optB88-vdW": [-4.41, 0.0, 3.7, 3.6, 3.6], "RPBE": [-2.91, 0.0, 3.7, 3.6, 3.6]}, {"step": "Cu(Me-amd)* → Cu* + Me-amd*", "rev-vdW-DF2": [-0.3, 0.27, 9.5, 10.0, 10.3], "r²SCAN+rVV10": [-0.39, 0.35, 8.6, 9.2, 9.7], "optB88-vdW": [-0.37, 0.21, 10.0, 10.4, 10.7], "RPBE": [-0.16, 0.42, 7.8, 8.6, 9.1], "bonds_at_the_saddle": "Cu–N 2.89 Å", "log10_prefactor": 12.3}, {"step": "Al(s) → Al*", "reaction_energy_eV": {"rev-vdW-DF2": 0.06, "r²SCAN+rVV10": 0.16, "optB88-vdW": 0.0, "RPBE": 0.04}}, {"step": "Al* + Me-amd* → Al(Me-amd)*", "rev-vdW-DF2": [0.28, 0.65, 5.9, 7.1, 8.0], "r²SCAN+rVV10": [0.28, 0.74, 5.0, 6.4, 7.4], "optB88-vdW": [0.24, 0.65, 6.0, 7.2, 8.0], "RPBE": [0.81, 0.86, 3.6, 5.0, 6.1], "bonds_at_the_saddle": "Al–N 2.70 Å", "log10_prefactor": 12.9}, {"step": "Cu* → Cu(s)", "reaction_energy_eV": {"rev-vdW-DF2": -0.4, "r²SCAN+rVV10": -0.4, "optB88-vdW": -0.36, "RPBE": -0.32}}, {"step": "1/2 Cu(s) + Al* → 1/2 CuAl2(s)", "times": "2", "reaction_energy_eV": {"rev-vdW-DF2": -0.31, "r²SCAN+rVV10": -0.4, "optB88-vdW": -0.26, "RPBE": -0.27}}]}, {"dose": "AlH3(N(CH3)3)", "sum": "3 AlH3(N(CH3)3)(g) + Al(Me-amd)* → Al(s) + AlH2(Me-amd)(g) + 2 Al* + 3 N(CH3)3(g) + 7/2 H2(g)", "steps": [{"step": "AlH3(N(CH3)3)(g) → AlH3(N(CH3)3)*", "times": "3", "rev-vdW-DF2": [-1.75, 0.0, 4.9, 4.9, 4.9], "r²SCAN+rVV10": [-2.0, 0.0, 4.9, 4.9, 4.9], "optB88-vdW": [-1.72, 0.0, 4.9, 4.9, 4.9], "RPBE": [-1.04, 0.0, 4.9, 4.9, 4.9]}, {"step": "AlH3(N(CH3)3)* → AlH2(N(CH3)3)* + H*", "times": "3", "rev-vdW-DF2": [0.32, 0.65, 6.9, 8.1, 8.9], "r²SCAN+rVV10": [0.43, 0.64, 7.0, 8.2, 9.0], "optB88-vdW": [0.31, 0.69, 6.5, 7.8, 8.6], "RPBE": [0.25, 0.66, 6.9, 8.0, 8.9], "bonds_at_the_saddle": "Al–H 2.58 Å", "log10_prefactor": 13.8}, {"step": "AlH2(N(CH3)3)* → AlH(N(CH3)3)* + H*", "times": "3", "rev-vdW-DF2": [0.28, 0.53, 7.8, 8.8, 9.5], "r²SCAN+rVV10": [0.39, 0.51, 8.1, 9.0, 9.7], "optB88-vdW": [0.25, 0.44, 8.8, 9.6, 10.2], "RPBE": [0.19, 0.53, 7.9, 8.8, 9.5], "bonds_at_the_saddle": "Al–H 4.13 Å", "log10_prefactor": 13.5}, {"step": "AlH(N(CH3)3)* → Al(N(CH3)3)* + H*", "times": "3", "rev-vdW-DF2": [0.16, 0.38, 8.9, 9.6, 10.1], "r²SCAN+rVV10": [0.27, 0.51, 7.5, 8.4, 9.1], "optB88-vdW": [0.13, 0.26, 10.2, 10.7, 11.0], "RPBE": [0.04, 0.39, 8.8, 9.5, 10.0], "bonds_at_the_saddle": "Al–H 2.49 Å", "log10_prefactor": 12.9}, {"step": "Al(Me-amd)* + H* → AlH(Me-amd)*", "rev-vdW-DF2": [-0.31, 0.4, 9.1, 10.0, 10.6], "r²SCAN+rVV10": [-0.36, 0.34, 9.7, 10.4, 11.0], "optB88-vdW": [-0.33, 0.46, 8.5, 9.4, 10.1], "RPBE": [-0.36, 0.0, 13.0, 13.1, 13.1], "bonds_at_the_saddle": "Al–H 2.65 Å", "log10_prefactor": 13.5}, {"step": "AlH(Me-amd)* + H* → AlH2(Me-amd)*", "rev-vdW-DF2": [-0.3, 0.37, 9.7, 10.4, 10.8], "r²SCAN+rVV10": [-0.65, 0.05, 13.0, 13.1, 13.1], "optB88-vdW": [-0.16, 0.5, 8.3, 9.2, 9.9], "RPBE": [-0.16, 0.51, 8.2, 9.2, 9.8], "bonds_at_the_saddle": "Al–H 2.96 Å", "log10_prefactor": 13.6}, {"step": "AlH2(Me-amd)* → AlH2(Me-amd)(g)", "rev-vdW-DF2": [2.18, 2.18, -1.7, 2.3, 5.0], "r²SCAN+rVV10": [2.58, 2.58, -6.0, -1.3, 2.0], "optB88-vdW": [2.18, 2.18, -1.8, 2.2, 5.0], "RPBE": [0.65, 0.65, 13.0, 13.1, 13.1], "log10_prefactor": 21.4}, {"step": "Al(N(CH3)3)* → Al* + N(CH3)3*", "times": "3", "rev-vdW-DF2": [-0.18, 0.43, 9.2, 9.9, 10.4], "r²SCAN+rVV10": [-0.17, 0.54, 8.0, 8.9, 9.6], "optB88-vdW": [-0.19, 0.41, 9.4, 10.1, 10.5], "RPBE": [0.09, 0.45, 8.9, 9.7, 10.2], "bonds_at_the_saddle": "Al–N 3.31 Å", "log10_prefactor": 13.7}, {"step": "N(CH3)3* → N(CH3)3(g)", "times": "3", "rev-vdW-DF2": [0.98, 0.98, 7.3, 8.9, 10.0], "r²SCAN+rVV10": [1.06, 1.06, 6.4, 8.1, 9.3], "optB88-vdW": [1.04, 1.04, 6.6, 8.3, 9.5], "RPBE": [0.21, 0.21, 13.0, 13.1, 13.1], "log10_prefactor": 17.5}, {"step": "2 H* → H2*", "times": "7/2", "rev-vdW-DF2": [0.13, 0.76, 5.3, 6.6, 7.6], "r²SCAN+rVV10": [0.1, 0.66, 6.5, 7.6, 8.4], "optB88-vdW": [0.22, 0.9, 3.9, 5.5, 6.6], "RPBE": [0.07, 0.81, 4.8, 6.2, 7.2], "bonds_at_the_saddle": "H–H 1.10 Å", "log10_prefactor": 13.3}, {"step": "H2* → H2(g)", "times": "7/2", "rev-vdW-DF2": [0.05, 0.05, 11.3, 11.2, 11.2], "r²SCAN+rVV10": [0.05, 0.05, 11.3, 11.3, 11.2], "optB88-vdW": [0.06, 0.06, 11.2, 11.1, 11.1], "RPBE": [-0.01, 0.0, 12.0, 11.8, 11.6], "log10_prefactor": 11.7}, {"step": "Al* → Al(s)", "reaction_energy_eV": {"rev-vdW-DF2": -0.06, "r²SCAN+rVV10": -0.16, "optB88-vdW": 0.0, "RPBE": -0.04}}]}]}, "competing_reactions": {"fastest_steps_of_each_reactant_and_ligand": {"Cu(Me-amd)*": [{"step": "Cu(Me-amd)* → Cu* + Me-amd*", "values": "as above"}, {"step": "Cu(Me-amd)* → Cu(CH3NC(CH3)NCH2)* + H*", "rev-vdW-DF2": [0.19, 0.68, 5.5, 6.4, 7.1], "r²SCAN+rVV10": [0.27, 0.56, 6.8, 7.5, 8.0], "optB88-vdW": [0.12, 0.64, 6.0, 6.9, 7.5], "RPBE": [0.26, 1.3, -1.1, 1.0, 2.5], "bonds_at_the_saddle": "C–H 1.77 Å", "log10_prefactor": 12.4}, {"step": "Cu(Me-amd)* + H* → Cu* + HMe-amd*", "note": "Its top isn't a converged saddle, but is held where a learned potential's was.", "rev-vdW-DF2": [-0.16, 1.1, 0.4, 2.5, 3.9], "r²SCAN+rVV10": [-0.4, 0.97, 1.9, 3.6, 4.9], "optB88-vdW": [-0.16, 1.2, -0.6, 1.6, 3.2], "RPBE": [0.34, 1.34, -2.1, 0.3, 2.1], "log10_prefactor": 12.1}, {"step": "Cu(Me-amd)* → Cu(Me-amd)(g)", "rev-vdW-DF2": [4.42, 4.42, -26.7, -18.7, -13.2], "r²SCAN+rVV10": [4.83, 4.83, -31.0, -22.3, -16.2], "optB88-vdW": [4.48, 4.48, -27.3, -19.3, -13.6], "RPBE": [3.41, 3.41, -15.9, -9.8, -5.6], "log10_prefactor": 20.2}], "AlH3(N(CH3)3)*": [{"step": "AlH3(N(CH3)3)* → AlH2(N(CH3)3)* + H*", "values": "as above"}, {"step": "AlH3(N(CH3)3)* → AlH3* + N(CH3)3*", "rev-vdW-DF2": [0.2, 0.82, 5.8, 7.2, 8.1], "r²SCAN+rVV10": [0.29, 0.97, 4.1, 5.8, 7.0], "optB88-vdW": [0.2, 0.81, 5.8, 7.2, 8.2], "RPBE": [0.35, 0.73, 6.7, 7.9, 8.8], "bonds_at_the_saddle": "Al–N 3.39 Å", "log10_prefactor": 14.3}, {"step": "AlH3(N(CH3)3)* → AlH3(N(CH3)3)(g)", "rev-vdW-DF2": [1.75, 1.75, -0.1, 3.0, 5.1], "r²SCAN+rVV10": [2.0, 2.0, -2.8, 0.8, 3.3], "optB88-vdW": [1.72, 1.72, 0.2, 3.2, 5.3], "RPBE": [1.04, 1.04, 7.4, 9.2, 10.4], "log10_prefactor": 18.4}], "Me-amd*": [{"step": "Me-amd* → CH3CNCH3* + CH3N*", "rev-vdW-DF2": [-0.58, 0.47, 8.4, 9.1, 9.7], "r²SCAN+rVV10": [-0.67, 0.5, 8.1, 8.9, 9.4], "optB88-vdW": [-0.68, 0.36, 9.5, 10.1, 10.4], "RPBE": [-0.42, 0.72, 5.7, 6.9, 7.8], "bonds_at_the_saddle": "C–N 2.03 Å", "log10_prefactor": 13.2}, {"step": "Me-amd* → CH3NC(CH3)NCH2* + H*", "rev-vdW-DF2": [0.19, 1.07, 2.4, 4.0, 5.2], "r²SCAN+rVV10": [0.15, 1.11, 2.0, 3.7, 4.9], "optB88-vdW": [0.15, 1.05, 2.6, 4.2, 5.4], "RPBE": [0.39, 1.48, -2.0, 0.4, 2.1], "bonds_at_the_saddle": "C–H 1.75 Å", "log10_prefactor": 13.5}], "N(CH3)3*": [{"step": "N(CH3)3* → N(CH3)3(g)", "values": "as above"}, {"step": "N(CH3)3* → CH3N(CH2)CH3* + H*", "rev-vdW-DF2": [0.21, 1.46, -1.1, 1.3, 3.0], "r²SCAN+rVV10": [0.3, 1.49, -1.4, 1.0, 2.8], "optB88-vdW": [0.12, 1.51, -1.7, 0.8, 2.6], "RPBE": [0.28, 1.57, -2.3, 0.3, 2.1], "bonds_at_the_saddle": "C–H 1.51 Å", "log10_prefactor": 14.1}]}, "the_precursor_alone": {"about": "One dose and purge of the precursor on the clean face at 400 °C, in rev-vdW-DF2's simulation.", "gases_given_off_less_taken_up_per_nm2": {"H2(g)": 30, "HCN(g)": 18, "C2H2(g)": 17, "[Cu(Me-amd)]2(g)": -9.7, "CH3CHNCH3(g)": 8.1, "CH2NH(g)": 1.7, "CH3NC(CH3)NCH2(g)": 0.042}, "left_on_each_nm2": {"N*": 11, "Cu*": 2.0, "Al(Me-amd)*": 0.14}, "one_of_its_routes": "4/7 CuAl2(s) + [Cu(Me-amd)]2(g) → 2/7 Cu9Al4(s) + 2 CH3CHNCH3(g) + 2 HCN(g) + H2(g)", "steps": [{"step": "[Cu(Me-amd)]2(g) → 2 Cu(Me-amd)*", "values": "as above"}, {"step": "Cu(Me-amd)* → Cu* + Me-amd*", "times": "2", "values": "as above"}, {"step": "Me-amd* → CH3CNCH3* + CH3N*", "times": "2", "values": "as above"}, {"step": "CH3N* → CH2N* + H*", "times": "2", "rev-vdW-DF2": [0.79, 1.35, -0.3, 2.0, 3.6], "r²SCAN+rVV10": [0.89, 1.41, -1.0, 1.4, 3.1], "optB88-vdW": [0.72, 1.32, 0.0, 2.3, 3.8], "RPBE": [0.84, 1.39, -0.7, 1.6, 3.3], "bonds_at_the_saddle": "C–H 2.48 Å", "log10_prefactor": 13.8}, {"step": "CH2N* → HCN* + H*", "times": "2", "rev-vdW-DF2": [0.9, 1.29, 1.1, 3.3, 4.8], "r²SCAN+rVV10": [1.16, 1.4, -0.1, 2.3, 3.9], "optB88-vdW": [0.76, 1.21, 2.0, 4.0, 5.4], "RPBE": [0.92, 1.33, 0.7, 2.9, 4.5], "bonds_at_the_saddle": "C–H 1.96 Å", "log10_prefactor": 14.6}, {"step": "CH3CNCH3* + H* → CH3CHNCH3*", "times": "2", "rev-vdW-DF2": [-0.78, 0.35, 8.8, 9.5, 10.0], "r²SCAN+rVV10": [-0.98, 0.23, 10.1, 10.5, 10.9], "optB88-vdW": [-0.71, 0.4, 8.3, 9.1, 9.6], "RPBE": [-0.7, 0.33, 9.1, 9.7, 10.1], "bonds_at_the_saddle": "C–H 1.58 Å", "log10_prefactor": 12.6}, {"step": "CH3CHNCH3* → CH3CHNCH3(g)", "times": "2", "rev-vdW-DF2": [2.16, 2.16, -3.9, -0.1, 2.6], "r²SCAN+rVV10": [2.42, 2.42, -6.7, -2.3, 0.7], "optB88-vdW": [2.24, 2.24, -4.8, -0.8, 2.0], "RPBE": [1.15, 1.15, 6.8, 8.8, 10.2], "log10_prefactor": 18.9}, {"step": "HCN* → HCN(g)", "times": "2", "rev-vdW-DF2": [1.7, 1.7, -0.6, 2.5, 4.6], "r²SCAN+rVV10": [1.72, 1.72, -0.8, 2.4, 4.5], "optB88-vdW": [1.85, 1.85, -2.2, 1.2, 3.5], "RPBE": [1.1, 1.1, 5.8, 7.8, 9.2], "log10_prefactor": 17.5}, {"step": "2 H* → H2*", "values": "as above"}, {"step": "H2* → H2(g)", "values": "as above"}, {"step": "Cu* → Cu(s)", "times": "2", "values": "as above"}, {"step": "9/14 CuAl2(s) → 1/14 Cu9Al4(s) + Al*", "times": "8/9", "reaction_energy_eV": {"rev-vdW-DF2": 0.19, "r²SCAN+rVV10": 0.25, "optB88-vdW": 0.14, "RPBE": 0.15}}, {"step": "9/4 Cu(s) + Al* → 1/4 Cu9Al4(s)", "times": "8/9", "reaction_energy_eV": {"rev-vdW-DF2": -0.75, "r²SCAN+rVV10": -0.91, "optB88-vdW": -0.67, "RPBE": -0.72}}]}, "by_thermodynamics": {"about": "Each reactant's most favourable overall reaction by itself or with the film, whatever its rate, among the calculated solids and this network's gases, by rev-vdW-DF2's free energy at 300 °C.", "[Cu(Me-amd)]2": {"reaction": "50/3 CuAl2(s) + [Cu(Me-amd)]2(g) → 8/3 Al4C3(s) + 56/3 CuAl(s) + 4 AlN(s) + 9 H2(g)", "electronic energy, and free energy at 200, 300 and 400 °C with each gas at 1 bar, in eV": {"rev-vdW-DF2": [-14.93, -20.02, -20.63, -21.26], "r²SCAN+rVV10": [-17.41, -22.5, -23.11, -23.74], "optB88-vdW": [-17.39, -22.48, -23.1, -23.72], "RPBE": [-9.84, -14.93, -15.54, -16.17]}, "agreement": "The functionals agree on the sign at 300 °C, where they differ by up to 7.57 eV, or 37% of its mean size."}, "AlH3(N(CH3)3)": {"reaction": "4 CuAl2(s) + AlH3(N(CH3)3)(g) → Al4C3(s) + 4 CuAl(s) + AlN(s) + 6 H2(g)", "electronic energy, and free energy at 200, 300 and 400 °C with each gas at 1 bar, in eV": {"rev-vdW-DF2": [-2.93, -6.32, -6.81, -7.31], "r²SCAN+rVV10": [-3.4, -6.79, -7.28, -7.78], "optB88-vdW": [-3.58, -6.97, -7.46, -7.96], "RPBE": [-1.53, -4.92, -5.4, -5.91]}, "agreement": "The functionals agree on the sign at 300 °C, where they differ by up to 2.06 eV, or 31% of its mean size."}}, "decomposition_in_the_gas": {"method": "Single points in Gaussian bases in our DFT code, on PBE0-D3(BJ) structures, for the single steps that a search with the learned potential OrbMol-v2 found likeliest. Saddles have transition-state theory's rates, and bonds that break without one a ceiling, from rejoining at every collision. The rates are for 10 Pa of the vapour in 100 Pa of N2, and are forward ones alone, so less is lost where the products rejoin. Surfaces, chains and routes of several steps aren't counted, and can be far faster. Against 5 measured rates of silanes' and aluminium alkyls' eliminations at high pressure, the rates were off by a mean factor of 18.1 in ωB97M-V, 19.8 in PBE0-D3(BJ) and 86.0 in r²SCAN-D4. As free-energy barriers, in ωB97M-V, 8 differences between them of over 0.2 eV (0.68 on average) were 29% off, and 100% had the right sign. So ωB97M-V missed our pass mark (tenfold, with differences under 50% off and 85% right in sign). No transition metal's rate was checked, nor the slowing at low pressure. These rates aren't in the simulation.", "[Cu(Me-amd)]2": {"fastest_at_400_°C": "Cu(Me-amd) → CuH + CH3NC(CH3)NCH2", "doubts": ["These are the rates of the route through single Cu(Me-amd) alone, and neither the vapour's rate nor a ceiling on it: at 300 °C it's mostly oligomers, which may decompose far faster by themselves."], "log10 of the calculated channels' forward rate per second at 200, 300 and 400 °C": {"ωB97M-V": [-14.0, -7.5, -3.3], "PBE0-D3(BJ)": [-16.1, -9.0, -4.3], "r²SCAN-D4": [-18.1, -10.8, -6.0], "ωB97M(2)": [-18.1, -10.6, -5.7], "CCSD(T)": [-17.8, -10.3, -5.5]}, "notes_on_the_results": {"doubts": ["The splitting of Cu2(Me-amd)2 isn't counted as decomposition. In ωB97M-V, under 0.1% of the formula units in 10 Pa are single Cu(Me-amd) at 100 °C, and under 0.1% at 400 °C. The total lacks their reactions with each other, and the oligomers' own channels."]}}, "AlH3(N(CH3)3)": {"fastest_at_400_°C": "AlH3(N(CH3)3) → AlH3 + N(CH3)3", "log10 of a ceiling on the calculated channels' forward rate per second at 200, 300 and 400 °C": {"ωB97M-V": [2.3, 4.2, 5.3], "PBE0-D3(BJ)": [2.3, 4.2, 5.3], "r²SCAN-D4": [2.0, 4.1, 5.2], "ωB97M(2)": [2.2, 4.2, 5.3], "CCSD(T)": [2.1, 4.1, 5.3]}}}}, "simulated_growth": {"about": "Simulated every 25 °C. Growth is the metal's atoms a nm² in the last cycle, and counts from 0.15. It's unlimited, as in chemical vapour deposition, if it's over 30 or if a dose of the precursor by itself still deposits over a quarter as much after 200 to 1,900 s of it, on the shared steps, which lack any traps or routes that this cycle's add. That deposit may then still be changing, by tenfold or more. What one reactant deposits otherwise is named at about that share, and etching is a net loss of the metal. Such rates assume an endless supply of gas. Self-limited growth needn't be saturated, since the cycle may clear the residues that stop a reactant by itself. A window is where growth is self-limited, the metal's share of the deposit is within 9 at.% of the film's, the precursor doesn't go on depositing with its residues, and no foreign solid is named. One is named only if it's favoured at the end of every dose (in unlimited growth, of the precursor's), among the elements and the incomplete set of compounds, nearly all binary, that were calculated. The face also has to hold over one atom a nm² of each of its foreign elements, even if only in whole ligands, so a solid may be favoured within a window too. Of several, the one that gains most for each of its atoms is named, though another may be more stable. Where the cycles swing, and no solid passes that test in all of them, one that passes it in over half of them is named. Here the precursor by itself gets up to 2,900 s, which end in up to 600 doses of 2 s. All four functionals put every checked deposition from a halide, a carbonyl or RuO4 too far uphill, by about half of its enthalpy's mean size, so a lack of growth, or etching, may be false even where they agree.", "doubt": "Any metal from the precursor by itself grows at this compound face's rates, though it would soon cover the face, so such growth may be false. As the precursor lands, a ligand already lets go of much of its hold on the metal, so its binding includes that, and its first barriers aren't those of the whole molecule. Whether a search finds such a form is partly chance, and can make similar precursors' binding differ by over 2 eV. The precursor's carbon has no sink in the model's main runs, so any that stays shuts the face, and limits the growth by assumption. A lack of deposition by the precursor alone, or a window's upper end, is therefore no sign that it's stable. In the other limit, if its carbon can also become graphite with no barrier, which may be too easy, the precursor alone first goes on depositing at 625 °C in rev-vdW-DF2. Only bare C atoms and chains become graphite, so any other fragments can jam the face, and delay that by over 100 K. At 50 °C in RPBE the cycles don't settle, but swing, and their mean is given. Such swings need the model's uniform layer, and may not be real. Near or below the simulated amounts of Cu*, CH* and N*, DFT's layers rebuild the face or react, so their saturation is unsure, and a real face may go on reacting.", "rev-vdW-DF2": {"outcomes": {"50 to 100 °C": "the cycles deposit an excess of the co-reactant's metal, off the film's composition, with solid AlN favoured; the co-reactant by itself, from the clean face, goes on depositing its own metal", "125 to 200 °C": "the cycles deposit an excess of the co-reactant's metal, with solid C favoured; the co-reactant by itself, from the clean face, goes on depositing its own metal", "225 °C": "growth, off the film's composition, with solid AlN favoured; the co-reactant by itself, from the clean face, goes on depositing its own metal", "250 °C": "growth, off the film's composition, with solid C favoured; the co-reactant by itself, from the clean face, goes on depositing its own metal", "275 to 500 °C": "unlimited growth, off the film's composition, with solid C favoured; the co-reactant by itself, from the clean face, goes on depositing its own metal", "525 °C": "unlimited growth, off the film's composition, with solid C favoured", "550 °C": "unlimited growth, off the film's composition, with solid AlN favoured", "575 °C": "unlimited growth, off the film's composition, with solid AlN favoured; a dose converts or removes nearly all of the main solid within reach, so the amounts may depend on that assumed depth", "600 to 625 °C": "unlimited growth, off the film's composition, with solid AlN favoured; a dose converts or removes nearly all of the main solid within reach, so the amounts may depend on that assumed depth; the co-reactant by itself, from the clean face, goes on depositing its own metal", "650 °C": "unlimited growth, with solid AlN favoured; a dose converts or removes nearly all of the main solid within reach, so the amounts may depend on that assumed depth; the co-reactant by itself, from the clean face, goes on depositing its own metal"}, "°C": [100, 150, 200, 250, 300, 350, 400], "Cu in a cycle": [2.6, 0, 0, 20, 190, 1800, 11000], "Al in a cycle": [5100, 52000, 130000, 0, 0, 0, 0], "Cu from the precursor alone, with no sink for its carbon": [0, 0, 0, 0.0062, 0, 0, 0], "Cu from the precursor alone, if its residues can form solids, and its carbon graphite, with no barrier": [0, 0, 0, 0.0062, 0, 0, 0], "atoms from AlH3(N(CH3)3) alone, in one dose after a long exposure of the clean face": [120000, 1500000, 7900000, 12000000, 12000000, 11000000, 11000000], "still_changing_in_the_last_cycle": "100 to 125 and 175 to 250 °C", "C left in broken ligands by its first dose": [11, 10, 8.6, 5.1, 4.6, 1.7, 0.026]}, "r²SCAN+rVV10": {"outcomes": {"50 °C": "growth, off the film's composition, with solid AlN favoured; the co-reactant by itself, from the clean face, goes on depositing its own metal", "75 °C": "the cycles deposit an excess of the co-reactant's metal, off the film's composition, with solid AlN favoured; the co-reactant by itself, from the clean face, goes on depositing its own metal", "100 to 125 °C": "the cycles deposit an excess of the co-reactant's metal, off the film's composition, with solid AlN favoured; a dose converts or removes nearly all of the main solid within reach, so the amounts may depend on that assumed depth; the co-reactant by itself, from the clean face, goes on depositing its own metal", "150 °C": "unlimited growth, off the film's composition, with solid C favoured; a dose converts or removes nearly all of the main solid within reach, so the amounts may depend on that assumed depth; the co-reactant by itself, from the clean face, goes on depositing its own metal", "175 to 250 °C": "the cycles deposit an excess of the co-reactant's metal, off the film's composition, with solid AlN favoured; the co-reactant by itself, from the clean face, goes on depositing its own metal", "275 °C": "growth, off the film's composition, with solid C favoured; the co-reactant by itself, from the clean face, goes on depositing its own metal", "300 to 350 °C": "unlimited growth, off the film's composition, with solid C favoured; the co-reactant by itself, from the clean face, goes on depositing its own metal", "375 to 575 °C": "unlimited growth, off the film's composition, with solid C favoured", "600 to 650 °C": "unlimited growth, off the film's composition, with solid AlN favoured"}, "°C": [100, 150, 200, 250, 300, 350, 400], "Cu in a cycle": [8.5, 37, 0.45, 2.0, 180, 900, 7300], "Al in a cycle": [220, 5200, 46000, 220000, 0, 0, 0], "Cu from the precursor alone, with no sink for its carbon": [0, 0, 0, 0, 0, 0, 0], "Cu from the precursor alone, if its residues can form solids, and its carbon graphite, with no barrier": [0, 0, 0, 0, 0, 0, 0], "atoms from AlH3(N(CH3)3) alone, in one dose after a long exposure of the clean face": [12000000, 11], "still_changing_in_the_last_cycle": "75, 125 to 175, 250 to 300 and 375 °C", "C left in broken ligands by its first dose": [12, 12, 9.2, 7.3, 5.0, 4.7, 2.4]}, "optB88-vdW": {"outcomes": {"50 °C": "growth, with solid AlN favoured; the co-reactant by itself, from the clean face, goes on depositing its own metal", "75 to 100 °C": "the cycles deposit an excess of the co-reactant's metal, off the film's composition, with solid AlN favoured; the co-reactant by itself, from the clean face, goes on depositing its own metal", "125 to 175 °C": "the cycles deposit an excess of the co-reactant's metal, with solid C favoured; the co-reactant by itself, from the clean face, goes on depositing its own metal", "200 °C": "the cycles deposit an excess of the co-reactant's metal, off the film's composition, with solid C favoured; the co-reactant by itself, from the clean face, goes on depositing its own metal", "225 °C": "growth, off the film's composition, with solid AlN favoured; the co-reactant by itself, from the clean face, goes on depositing its own metal", "250 °C": "growth, off the film's composition, with solid C favoured; the co-reactant by itself, from the clean face, goes on depositing its own metal", "275 to 300 °C": "unlimited growth, off the film's composition, with solid C favoured; the co-reactant by itself, from the clean face, goes on depositing its own metal", "325 to 500 °C": "unlimited growth, off the film's composition, with solid C favoured", "525 to 625 °C": "unlimited growth, off the film's composition, with solid AlN favoured", "650 °C": "unlimited growth, off the film's composition, with solid AlN favoured; a dose converts or removes nearly all of the main solid within reach, so the amounts may depend on that assumed depth"}, "°C": [100, 150, 200, 250, 300, 350, 400], "Cu in a cycle": [3.2, 0, 0.56, 20, 200, 2600, 17000], "Al in a cycle": [840, 15000, 140000, 0, 0, 0, 0], "Cu from the precursor alone, with no sink for its carbon": [0, 0.013, 0, 0.0067, 0, 0, 0], "Cu from the precursor alone, if its residues can form solids, and its carbon graphite, with no barrier": [0, 0.013, 0, 0.0067, 0, 0, 0], "atoms from AlH3(N(CH3)3) alone, in one dose after a long exposure of the clean face": [26000, 280000, 1300000, 4300000, 9500000, 24, 14], "still_changing_in_the_last_cycle": "100, 175 to 250 and 325 °C", "C left in broken ligands by its first dose": [10, 11, 8.6, 5.0, 4.5, 1.7, 0.041]}, "RPBE": {"outcomes": {"50 °C": "growth, off the film's composition, with solid AlN favoured; the co-reactant by itself, from the clean face, goes on depositing its own metal", "75 to 100 °C": "the cycles deposit an excess of the co-reactant's metal, off the film's composition, with solid AlN favoured; the co-reactant by itself, from the clean face, goes on depositing its own metal", "125 °C": "the cycles deposit an excess of the co-reactant's metal, off the film's composition, with solid C favoured; the co-reactant by itself, from the clean face, goes on depositing its own metal", "150 °C": "no growth of CuAl2, with solid C favoured; the co-reactant by itself, from the clean face, goes on depositing its own metal", "175 to 250 °C": "the cycles deposit an excess of the co-reactant's metal, with solid AlN favoured; the co-reactant by itself, from the clean face, goes on depositing its own metal", "275 °C": "the cycles deposit an excess of the co-reactant's metal, off the film's composition, with solid AlN favoured; the co-reactant by itself, from the clean face, goes on depositing its own metal", "300 °C": "growth, off the film's composition, with solid C favoured; the co-reactant by itself, from the clean face, goes on depositing its own metal", "325 to 450 °C": "unlimited growth, off the film's composition, with solid C favoured; the co-reactant by itself, from the clean face, goes on depositing its own metal", "475 to 650 °C": "unlimited growth, off the film's composition, with solid AlN favoured; the co-reactant by itself, from the clean face, goes on depositing its own metal"}, "°C": [100, 150, 200, 250, 300, 350, 400], "Cu in a cycle": [2.2, 0, 0.0097, 0.033, 12, 170, 1500], "Al in a cycle": [16000, 0, 230, 2500, 0, 0, 0], "Cu from the precursor alone, with no sink for its carbon": [0, 0, 0, 0, 0, 0, 0], "Cu from the precursor alone, if its residues can form solids, and its carbon graphite, with no barrier": [0, 0, 0, 0, 0, 0, 0], "atoms from AlH3(N(CH3)3) alone, in one dose after a long exposure of the clean face": [16000, 130000, 420000, 810000, 910000, 700000, 500000], "still_changing_in_the_last_cycle": "75, 125 and 250 to 350 °C", "earlier_cycles_that_did_grow_where_the_last_doesn't,_if_ten_or_more": {"150 °C": 45}, "where_the_layer_swings_from_cycle_to_cycle_so_that_the_last_ones'_mean_is_given": "50 °C", "C left in broken ligands by its first dose": [11, 10, 6.0, 5.0, 4.8, 3.8, 2.7]}, "rev-vdW-DF2, if every adsorbate crowds every other": {"50 to 150 °C": "no growth of CuAl2, with solid AlN favoured; the co-reactant by itself, from the clean face, goes on depositing its own metal", "175 °C": "no growth of CuAl2, with solid C favoured; the co-reactant by itself, from the clean face, goes on depositing its own metal", "200 to 225 °C": "no growth of CuAl2, with solid AlN favoured; the co-reactant by itself, from the clean face, goes on depositing its own metal", "250 to 275 °C": "no growth of CuAl2, with solid C favoured; the co-reactant by itself, from the clean face, goes on depositing its own metal", "300 to 650 °C": "no growth of CuAl2, with solid AlN favoured; the co-reactant by itself, from the clean face, goes on depositing its own metal"}}, "one_simulated_cycle": {"about": "Cycle 100 of rev-vdW-DF2's simulation at 50 °C, on each nm². Only the largest amounts are given.", "doses": [{"dose": "[Cu(Me-amd)]2", "gases_given_off_less_taken_up": {"AlH3(N(CH3)3)(g)": 3.0, "[Cu(Me-amd)]2(g)": -1.6, "AlH2(Me-amd)(g)": 0.4, "CH3NC(CH3)NCH2(g)": 0.13, "N(CH3)3(g)": 0.075, "CH3CHNCH3(g)": 0.0065}, "left_after_its_purge": {"Al*": 12, "CH3N*": 8.3, "Al(Me-amd)*": 2.3, "Me-amd*": 0.38, "CH3NC(CH3)NCH2*": 0.071}, "change_in_solids": {"Al(s)": -8.7, "CuAl2(s)": 3.1}}, {"dose": "AlH3(N(CH3)3)", "gases_given_off_less_taken_up": {"H2(g)": 140, "AlH3(N(CH3)3)(g)": -100, "N(CH3)3(g)": 97, "AlH2(Me-amd)(g)": 2.6}, "left_after_its_purge": {"Al*": 12, "CH3N*": 8.3, "AlH3(N(CH3)3)*": 3.0, "H*": 0.48, "CH3NC(CH3)NCH2*": 0.069}, "change_in_solids": {"Al(s)": 96}}], "atoms_still_piling_up_in_each_cycle": {"H": 0.023, "N": 0.0078, "C": 0.007}}, "simulated_window_up_to_400_°C": {"rev-vdW-DF2": "none", "r²SCAN+rVV10": "none", "optB88-vdW": "none", "RPBE": "none", "agreement": "No functional has one.", "rev-vdW-DF2, if every adsorbate crowds every other": "none"}}